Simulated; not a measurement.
{"formula": "K2Zn(H2P2O7)2·2H2O", "space_group": "P-1", "property": "point defect", "of": {"defect": "interstitial O"}, "method": {"name": "HSE06 supercell at one k-point, with the atoms held where r²SCAN left them after a search in PBEsol, and corrected for its size", "program": "VASP 6.6.1, with our DFT code for the band gap and the permittivities, and pydefect 0.10.1 for the correction"}, "notes": ["Charges from +2 to −2 were calculated, in a supercell of 93 atoms whose images lie 9.6 Å apart. There, at one mean-value k-point, away from Γ, VASP relaxed 16 defect structures with PBEsol, and then, with r²SCAN, the best at each charge that the defect held. A relaxation stops, often at its first step in the second functional, once it is predicted to gain under 4 meV more in the first or 8 meV in the second, and that gain is counted. One that runs out of steps may have up to 50 meV left. The size correction (after Kumagai and Oba) uses a static permittivity of 5.1 to 6.6 by axis.", "Each charge's spin was chosen at a k-point that splits degenerate levels, and in PBEsol unless another came close there, so a higher one may be the true one. Only its likeliest places were calculated, so a lower one may have been missed. Only the nearest neighbours are listed, so longer bonds may be left out.", "The remaining notes are on the crystal's structure and ground state.", "The gap in r²SCAN is typically 20 to 30% too narrow, by our tests."], "caution": "Some of these results are doubtful; see the notes after them.", "values": {"host_band_gap_eV": 7.13, "stable_charges": [2, 1, 0, -1, -2], "transition_levels": [{"charges": "+2/+1", "above_valence_band_eV": 0.95, "below_conduction_band_eV": 6.19}, {"charges": "+1/0", "above_valence_band_eV": 1.99, "below_conduction_band_eV": 5.14}, {"charges": "0/-1", "above_valence_band_eV": 3.22, "below_conduction_band_eV": 3.91}, {"charges": "-1/-2", "above_valence_band_eV": 3.23, "below_conduction_band_eV": 3.9}]}, "structure": {"cell": {"a": 6.835, "b": 7.364, "c": 7.549, "alpha": 80.39, "beta": 72.46, "gamma": 82.96}, "sites": [["K", "2i", 0.3898, 0.7611, 0.2008], ["Zn", "1a", 0, 0, 0], ["H", "2i", 0.113, 0.3133, 0.7837], ["H", "2i", 0.1278, 0.1747, 0.642], ["H", "2i", 0.2508, 0.4529, 0.0315], ["H", "2i", 0.4477, 0.2259, 0.4266], ["P", "2i", 0.179, 0.2232, 0.2539], ["P", "2i", 0.2502, 0.6873, 0.7409], ["O", "2i", 0.0487, 0.2084, 0.7657], ["O", "2i", 0.0626, 0.7345, 0.6484], ["O", "2i", 0.2079, 0.1046, 0.1027], ["O", "2i", 0.2432, 0.8242, 0.8697], ["O", "2i", 0.2417, 0.488, 0.8317], ["O", "2i", 0.2661, 0.1433, 0.413], ["O", "2i", 0.2671, 0.4153, 0.1639], ["O", "2i", 0.4343, 0.7099, 0.5591]], "relaxed_in": "r²SCAN", "starting_structure": "a measured one from the Crystallography Open Database"}, "ground_state": {"method": "r²SCAN", "program": "our DFT code", "energy_above_hull_meV_per_atom": 0, "magnetic_order": "none"}, "notes_on_the_results": {"notes": ["VASP then ran HSE06 on five of the defect's structures and on the perfect cell, with the atoms held. Those are the states that were stable in r²SCAN or might become so, and the hybrid hasn't tested any other charge. The valence-band top is the perfect cell's highest level, moved by r²SCAN's step from its k-point to the true top, and the gap of 7.1 eV is HSE06's by our DFT code.", "As the Fermi level rises through the gap, the defect's charge goes from +2 to +1, then 0, then −1, then −2. (+2/+1) lies 0.95 eV above the valence-band top and 6.19 eV below the conduction-band bottom. (+1/0) lies 1.99 eV above the valence-band top and 5.14 eV below the conduction-band bottom. (0/−1) lies 3.22 eV above the valence-band top and 3.91 eV below the conduction-band bottom. (−1/−2) lies 3.23 eV above the valence-band top and 3.90 eV below the conduction-band bottom.", "Counting from the valence-band top, the study from r²SCAN's energies, in the same gap, has (+2/+1) at 0.90 eV; (+1/0) at 1.88 eV; (0/−1) at 2.89 eV; (−1/−2) at 3.32 eV.", "At a charge of −2, it has 1 P at 1.48 Å, and one O atom has moved 1.3 Å away from it. At a charge of −1, with one unpaired electron and 89% of the atoms' spin on two O, it has 1 P at 1.54 Å, and one O atom has moved 1.1 Å away from it. At a charge of 0, it has 1 O at 1.50 Å and 1 P at 1.57 Å, and one O atom has moved 1.0 Å away from it. At a charge of +1, with one unpaired electron and 73% of the atoms' spin on one O, it has 1 O at 1.35 Å, and one H atom has moved 0.9 Å off its site. At a charge of +2, it has 2 O at 1.42 to 1.49 Å, and one H atom has moved 0.9 Å off its site.", "At a charge of +2, HSE06 leaves a force of 1.1 eV/Å, net of any in the perfect cell, on an atom, so that state might gain up to some tenths of an eV by relaxing.", "The charge −1 is stable by only 0.01 eV, which is within this method's error, so it may not be stable at all. In the study in r²SCAN, the last hole at a charge of +2 is bound hardly more deeply, if at all, than one that traps itself in the perfect crystal, which gains 1.34 eV with its self-interaction avoided. So it may belong or pass to the host, and that charge may not be stable. HSE06 often makes so wide a gap too narrow, by a few tenths of an eV or, in the widest, by over 2 eV, so levels may lie further from one edge or both than is given, and one just inside the true gap may be missed."], "on_the_method": {"known_error": "This sort of defect wasn't checked systematically, but donors' levels deeper than 0.1 eV were 0.3 eV from measured ones on average, and anion vacancies' 0.5 eV."}}, "run_times": {"this_property": ["Our DFT code, r²SCAN single point (31 atoms, 36 k-points): 9 s on 16 vCPUs (AMD EPYC).", "Our DFT code, HSE06 single point with band energies (31 atoms, 3×3×3 k-mesh, bands at 1 k-point): 2.9 min on 16 vCPUs (AMD EPYC).", "Our DFT code, r²SCAN single point with band energies (31 atoms, 60 k-points, bands at 4 k-points): 11 s on 16 vCPUs (AMD EPYC).", "Our DFT code, r²SCAN DFPT Γ-point phonons, permittivity and Born charges with their ground state (31 atoms, 36 k-points, further k-points of its own for the field's response): 97 s on 16 vCPUs (AMD EPYC).", "pydefect, finite-size charge corrections, 21 runs: 2 to 3 s each on 4 vCPUs, summing to 54 s.", "Its runs, timed or not, include those on the perfect crystal, and the semilocal search for the defect's structures."]}}